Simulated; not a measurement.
{"formula": "HoCrO3", "space_group": "Pnma", "property": "relaxed structure and formation energy", "method": {"name": "r²SCAN+U (U = 1 eV on Cr)", "program": "our DFT code", "known_error": "On oxides and halides with a U in our tests, it missed measured formation enthalpies by 0.03 eV per atom and volumes by 1% on average. Its competing phases and elements may have used any of our builds. Put on one zero, their energies agreed within 0.13 meV per atom in nine of ten, but about one magnetic run in fifty ended in another state."}, "notes": ["A learned potential took the relaxation's first steps, and DFT finished it. No distortion of lower symmetry was looked for, except any that an order of spins or orbitals brings, so the crystal may be unstable against one.", "The hull is built from a list of measured and predicted phases of these elements, in the same method. Most of those were relaxed by a learned potential and then loosely by DFT, which in a few left the potential's cell as it was.", "The energies of the metals with a U, and of O₂, F₂ and Cl₂, each have a shift that is fitted to measured formation enthalpies.", "A label such as O1 counts that element's sites, in the structure's order.", "The formation energy is relative to hcp Ho (taken without spin, though weak 5d moments would lower that metal by about 20 meV per atom in r²SCAN with 4f frozen), Cr's fitted energy and O₂'s fitted energy.", "Ho is calculated as trivalent, with its 4f electrons held in the core, so their moment and levels are left out. Its PAW file is pslibrary's, regenerated with an added f projector that was set by agreement with VASP.", "Holding 4f in the core leaves false steps in formation energy from one lanthanide to the next. In our tests against measurement, and relative to La₂O₃, the sesquioxides in plain r²SCAN are bound too weakly by 0.4 eV for each Pr, 0.25 for Nd and 0.1 for Sm, and too strongly by up to 0.1 for Tb to Er and 0.2 for Tm. Gd's and Lu's, with 4f in the valence, are 0.15 and 0.2 too weak on that scale. The steps are smaller in alloys. The energy above the hull mostly cancels these steps. A frozen 4f shell overstates the lanthanides' contraction. In our r²SCAN tests against measured cells, insulators' volumes were typically 2% too large with Pr or Nd and 1 to 2% too small with Dy to Tm, against 0.5% too large with Y, La or Lu.", "In our tests on oxides, the gap in r²SCAN with a U missed measured ones by 0.5 eV on average, and was about as often too wide as too narrow.", "r²SCAN+U can choose the wrong magnetic order, or give one to a crystal that really has none."], "caution": "Some of these results are doubtful; see the notes after them.", "structure": {"cell": {"a": 5.524, "b": 7.515, "c": 5.211}, "sites": [["Ho", "4c", 0.0696, 0.25, 0.4807], ["Cr", "4a", 0, 0, 0], ["O", "4c", 0.462, 0.25, 0.6103], ["O", "8d", 0.1972, 0.556, 0.692]], "relaxed_in": "r²SCAN+U (U = 1 eV on Cr)", "before_relaxation": {"source": "a calculated one from the Materials Project", "space_group": "Pnma", "cell": {"a": 5.529, "b": 7.527, "c": 5.211}, "sites": [["Ho", "4c", 0.0698, 0.25, 0.4802], ["Cr", "4a", 0, 0, 0], ["O", "4c", 0.4611, 0.25, 0.6121], ["O", "8d", 0.1964, 0.5572, 0.6913]]}}, "values": {"formation_energy_eV_per_atom": -3.268, "energy_above_hull_meV_per_atom": 0, "band_gap_eV": 3.0, "gap_is_direct": false, "least_direct_gap_eV": 3.06, "density_g_per_cm3": 8.13, "volume_Å3_per_atom": 10.82, "magnetic_order_without_4f_moments": "antiferromagnetic", "kind_of_order_is_decided_in_this_method": true, "net_moment_without_4f_moments_μB_per_formula_unit": 0.0, "dimensions_of_bonding": 3, "is_polar": false, "nearest_neighbours_Å": {"Cr–O": 1.98, "Ho–O": 2.21}, "neighbours": {"Ho": "8 O at 2.21 to 2.65 Å [1 more O at 3.14 Å]", "Cr": "6 O (4 at 1.98 and 2 at 1.99 Å) [CrO₆ octahedron]", "O1": "2 Cr at 1.98 Å (144° apart) and 2 Ho at 2.21 and 2.27 Å", "O2": "2 Cr at 1.98 and 1.99 Å (145° apart) and 3 Ho (1 at 2.26, 1 at 2.46 and 1 at 2.65 Å)"}, "shortest_distances_of_other_pairs_Å": {"Ho–Cr": 3.03, "Ho–Ho": 3.66, "Cr–Cr": 3.76}, "lowest_mixture_of_other_formulas": [{"formula": "Ho3CrO6", "space_group": "R-3", "share_of_atoms": 0.667, "formation_energy_eV_per_atom": -3.627, "structure_is_from": "Alexandria"}, {"formula": "Cr2O3", "space_group": "R-3c", "share_of_atoms": 0.333, "formation_energy_eV_per_atom": -2.375, "structure_is_from": "the Materials Project"}], "energy_above_that_mixture_meV_per_atom": -58}, "measured": ["The measured optical gap is 3.29 eV, from a Tauc plot for direct transitions, at an unstated temperature, by diffuse reflectance, on a powder, taken here to be of the form with space group Pnma (Shi et al., Physical Review B, 2022). The calculation holds the 4f electrons of Ho in the core, and so leaves out their levels, which may set a measured gap.", "The measured magnetic order of its Cr atoms is antiferromagnetic, canted, at low temperature (quoted by Kotnana and Jammalamadaka, arXiv:1606.01698, 2016).", "The measured Néel temperature of its Cr atoms is about 142 K, by specific heat, on a polycrystal (Kumar et al., arXiv:1609.00928, 2016).", "The measured hyperfine field of its Ho atoms is 600 T, at the holmium nuclei, from 0.1 to 30 K, from the nuclear specific heat, on a polycrystal (Kumar et al., arXiv:1609.00928, 2016). The calculation holds the 4f electrons of Ho in the core, and so leaves out their moments.", "A real order can be non-collinear, or repeat over a longer distance than any of the few arrangements that are calculated.", "Measured: band gap 3.29 eV (powder, UV-Vis diffuse reflectance).", "Measured: band gap 3.26 eV (orthorhombic GdFeO3-type perovskite, powder, 300 K, UV-Vis-NIR absorption)."], "notes_on_the_results": {"notes": ["Through its 8 O, Ho shares faces with 2 Cr, edges with 4 Ho and 4 Cr, and corners with 6 Ho and 2 Cr. Through its 6 O, Cr shares faces with 2 Ho, edges with 4 Ho, and corners with 2 Ho and 6 Cr (Cr–O–Cr 144 to 145°).", "Learned potentials relaxed some other structures of this formula and put them higher, and DFT didn't calculate them, so one may still be lower. The nearest is in space group R-3c, and is estimated to lie about 55 meV per atom higher.", "The relaxed crystal is itself among the listed phases, one from the Materials Project, and the Materials Project or the COD lists a sample in its space group.", "Occupations of the d shells' natural orbitals, out of 1 for each spin, with U = 1 eV on Cr: Cr, majority 0.98 × 3, 0.30 × 2 and minority 0.25, 0.24, 0.11, 0.10, 0.09.", "The band gap is indirect, from the zone-boundary point k = (0.5, 0, 0.5) to Γ. The least direct gap lies at the zone-boundary point k = (0.5, 0, 0.5). Here k is in the reciprocal axes of the conventional cell."]}, "run_times": {"relaxation_and_ground_state": ["The learned potential PET-OMat, first guess at the structure, which DFT may not use (20 atoms): 10 s on 4 vCPUs (AMD EPYC).", "Our DFT code, r²SCAN+U single point, 10 runs (20 atoms): from 13 s (54 k-points, light settings) to 21 s (54 k-points, spin-polarised, light settings) on 4 vCPUs (AMD EPYC), summing to 2.9 min.", "Our DFT code, r²SCAN+U single point, 15 runs (spin-polarised): from 9 s (20 atoms, 54 k-points, light settings) to 29 s (40 atoms, 24 k-points, light settings) on 16 vCPUs (AMD EPYC), summing to 4.7 min.", "Our DFT code, r²SCAN+U relaxation, 2 runs (20 atoms, 54 k-points, spin-polarised): 14 s (5 steps) and 18 s (4 steps) on 16 vCPUs (AMD EPYC).", "Our DFT code, r²SCAN+U single point with band energies, 2 runs (20 atoms, 200 k-points, spin-polarised): 21 s (bands at 51 k-points) and 22 s (bands at 101 k-points) on 16 vCPUs (AMD EPYC).", "Together these used 1.8 vCPU-hours."]}}